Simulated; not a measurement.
{"formula": "Ba6Fe8S15", "space_group": "I4/m", "property": "a calculation that gave no result", "of": {"calculation": "the electrons' response", "settings": {"functional": "hse06"}}, "method": {"name": "the electrons' response in HSE06, for the crystal as relaxed in r²SCAN", "program": "dft"}, "notes": ["The remaining notes are on the crystal's structure and ground state.", "r²SCAN's large moments can open a gap in a chalcogenide or pnictide of Fe, Co or Ni that is really a metal, as FeSe is, though a real gap may also be over twice as wide.", "r²SCAN can choose the wrong magnetic order, or give one to a crystal that really has none."], "structure": {"cell": {"a": 11.55, "c": 10.15}, "sites": [["Ba", "4e", 0, 0, 0.3044], ["Ba", "8h", 0.1266, 0.2516, 0], ["Fe", "16i", 0.0636, 0.3452, 0.3703], ["S", "2a", 0, 0, 0], ["S", "4c", 0, 0.5, 0], ["S", "8h", 0.3065, 0.6105, 0], ["S", "16i", 0.078, 0.7233, 0.2304]], "relaxed_in": "r²SCAN", "starting_structure": "a measured one from the Crystallography Open Database"}, "ground_state": {"method": "r²SCAN", "program": "dft", "energy_above_hull_meV_per_atom": 14, "magnetic_order": "antiferromagnetic"}, "notes_on_the_results": {"notes": ["It was stopped before it finished."]}, "run_times": {"this_calculation": ["HSE06 single point, unfinished (58 atoms, 8 k-points, spin-polarised): 5.0 h on 16 vCPUs (AMD EPYC)."]}}